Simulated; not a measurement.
{"formula": "Rb5KCl6", "space_group": "C2/m", "property": "relaxed structure and formation energy", "method": {"name": "r²SCAN+rVV10", "program": "dft"}, "notes": ["A learned potential took the relaxation's first steps, and DFT finished it. No distortion of lower symmetry was looked for, except any that an order of spins or orbitals brings, so the crystal may be unstable against one.", "The hull is built from a list of measured and predicted phases of these elements, in the same method. Most of those were relaxed by a learned potential and then loosely by DFT, which in a few left the potential's cell as it was.", "A label such as Rb1 counts that element's sites, in the structure's order.", "The formation energy is relative to bcc Rb, bcc K and Cl₂ molecules.", "Our list of phases has no other structure of this formula, so none was compared.", "The gap of a halide in r²SCAN+rVV10 is typically 25 to 35% too narrow, by our tests."], "structure": {"cell": {"a": 7.959, "b": 13.782, "c": 7.956, "beta": 109.49}, "sites": [["Rb", "2a", 0, 0, 0], ["Rb", "4g", 0, 0.3315, 0], ["Rb", "4h", 0, 0.1663, 0.5], ["K", "2d", 0, 0.5, 0.5], ["Cl", "4i", 0.257, 0, 0.7461], ["Cl", "8j", 0.2442, 0.3373, 0.7451]], "relaxed_in": "r²SCAN+rVV10", "before_relaxation": {"source": "a calculated one from the Alexandria database", "space_group": "C2/m", "cell": {"a": 8.132, "b": 14.092, "c": 8.134, "beta": 109.48}, "sites": [["Rb", "2a", 0, 0, 0], ["Rb", "4g", 0, 0.3325, 0], ["Rb", "4h", 0, 0.1665, 0.5], ["K", "2d", 0, 0.5, 0.5], ["Cl", "4i", 0.2564, 0, 0.7456], ["Cl", "8j", 0.2453, 0.3369, 0.7463]]}}, "values": {"formation_energy_eV_per_atom": -2.276, "energy_above_hull_meV_per_atom": 7, "cohesive_energy_eV_per_atom": 3.35, "band_gap_eV": 5.56, "gap_is_direct": true, "least_direct_gap_eV": 5.56, "density_g_per_cm3": 2.74, "volume_Å3_per_atom": 34.28, "magnetic_order": "none", "dimensions_of_bonding": 3, "is_polar": false, "nearest_neighbours_Å": {"K–Cl": 3.17, "Rb–Cl": 3.24}, "neighbours": {"Rb1": "6 Cl (4 at 3.24 and 2 at 3.32 Å) [RbCl₆ octahedron]", "Rb2": "6 Cl (2 at 3.25, 2 at 3.26 and 2 at 3.30 Å) [RbCl₆ octahedron]", "Rb3": "6 Cl at 3.26 Å [RbCl₆ octahedron]", "K": "6 Cl (4 at 3.17 and 2 at 3.18 Å) [KCl₆ octahedron]", "Cl1": "1 K at 3.18 Å and 5 Rb (4 at 3.26 and 1 at 3.32 Å)", "Cl2": "1 K at 3.17 Å and 5 Rb at 3.24 to 3.30 Å"}, "lowest_mixture_of_other_formulas": [{"formula": "RbCl", "space_group": "Pm-3m", "share_of_atoms": 0.833, "formation_energy_eV_per_atom": -2.282, "structure_is_from": "the Materials Project"}, {"formula": "KCl", "space_group": "Fm-3m", "share_of_atoms": 0.167, "formation_energy_eV_per_atom": -2.288, "structure_is_from": "the Materials Project"}], "energy_above_that_mixture_meV_per_atom": 7}, "notes_on_the_results": {"notes": ["The RbCl in the mixture lies 5 meV per atom below its usual form, which is in space group Fm-3m (COD 9009736).", "The relaxed crystal is itself among the listed phases, one from Alexandria.", "No moments survive from a start with parallel spins.", "The band gap is direct, at Γ."], "on_the_method": {"known_error": "On compounds with a large volume per atom in our tests, it missed measured formation enthalpies by 0.06 eV per atom and volumes by 1.7% on average. Its competing phases and elements may have used any of our builds. Put on one zero, their energies agreed within 0.13 meV per atom in nine of ten, but about one magnetic run in fifty ended in another state."}}, "run_times": {"relaxation_and_ground_state": ["The learned potential PET-MAD, first guess at the structure, which DFT may not use (12 atoms): 10 s on 4 vCPUs (Intel Xeon).", "r²SCAN+rVV10 single point (12 atoms, 3×3×3 k-mesh, spin-polarised): 17 s on 4 vCPUs (Intel Xeon).", "r²SCAN+rVV10 single point (12 atoms, 96 k-points): 5 s on 16 vCPUs (AMD EPYC).", "r²SCAN+rVV10 relaxation (12 atoms, 3×3×3 k-mesh, 5 steps): 13 s on 16 vCPUs (Intel Xeon).", "r²SCAN+rVV10 single point with band energies (12 atoms, 3×3×3 k-mesh, bands at 80 k-points): 18 s on 16 vCPUs (Intel Xeon).", "r²SCAN+rVV10 single point with band energies (12 atoms, 3×3×3 k-mesh, bands at 5 k-points): 9 s on 4 vCPUs (Intel Xeon).", "Together these used 12 vCPU-minutes."]}}